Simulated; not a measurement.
{"formula": "Tl2PbPo2", "space_group": "R-3m", "property": "spin–orbit splittings at the band edges", "method": {"name": "r²SCAN with spin–orbit coupling", "program": "dft", "known_error": "In our tests on 11 semiconductors with no atom heavier than tellurium, r²SCAN's split-off energies were typically 5% under the measured ones (in Carrier and Wei, arXiv:cond-mat/0403409), while its gaps are usually too narrow, and its spin splittings have had only one test against measurement (Sakano et al., arXiv:1205.3005)."}, "notes": ["The bands, and so the gap, were made self-consistent with spin–orbit coupling, with no atom moved.", "The remaining notes are on the crystal's structure and ground state.", "Nearly all the compounds of Po from which the hull is built are copies of like elements' compounds, so a missing competing phase is likelier than usual.", "Without spin–orbit coupling, the gap in r²SCAN+rVV10 of a compound of Pb, Bi or Po can be far wider than the real one, as it is in PbTe and Bi₂Te₃.", "With spin–orbit coupling a gap in r²SCAN+rVV10 is usually too narrow, so it needn't be nearer the real one than the gap without."], "structure": {"cell": {"a": 4.791, "c": 27.035}, "sites": [["Tl", "6c", 0, 0, 0.2013], ["Pb", "3a", 0, 0, 0], ["Po", "6c", 0, 0, 0.4013]], "relaxed_in": "r²SCAN+rVV10", "starting_structure": "a guess, made by putting other elements into another crystal's structure, with its cell estimated from like compounds, by learned potentials and a fit to DFT's volumes"}, "values": {"r²SCAN_gap_without_the_coupling_eV": 0.57, "r²SCAN_gap_with_the_coupling_eV": 0.0}, "ground_state": {"method": "r²SCAN+rVV10", "program": "dft", "energy_above_hull_meV_per_atom": 35, "magnetic_order": "none"}, "notes_on_the_results": {"notes": ["With the coupling any gap is under 0.05 eV in this functional, so there are no band edges to tell of.", "The remaining notes are on the crystal's structure and ground state.", "The crystal's relaxation began in space group C2/m with 5 atoms in the primitive cell, and ended within 0.03 Å of the higher symmetry of space group R-3m.", "Spin–orbit coupling takes the ground state's density of states at the Fermi level from 0.00 to 0.03 per eV per atom."]}, "run_times": {"this_property": ["r²SCAN single point, 2 runs (5 atoms): 3 s (64 k-points) and 9 s (240 k-points) on 4 vCPUs (AMD EPYC).", "r²SCAN single point with band energies, 4 runs (5 atoms, 147 k-points): from 5 s (bands at 15 k-points) to 13 s (bands at 113 k-points) on 4 vCPUs (AMD EPYC), summing to 37 s.", "r²SCAN+SOC single point with band energies (5 atoms, 100 k-points, with a search for the band edges over many further k-points): 3.5 min on 16 vCPUs (Intel Xeon).", "Together these used 60 vCPU-minutes."]}}